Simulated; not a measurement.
{"formula": "BaSn2BrF5", "space_group": "P4/nmm", "property": "effective masses", "method": {"name": "r²SCAN without spin–orbit coupling or phonons, as the bare bands' conductivity masses, averaged over each edge's carriers at 300 K", "program": "The DFT code and BoltzTraP2 26.3.1", "known_error": "In our tests against HSE06 with spin–orbit coupling, r²SCAN's mean masses were 8% off for the electrons of 12 semiconductors and 13% off for the holes of nine, which were mostly too light."}, "notes": ["A carrier's mass is the harmonic mean over directions.", "The distance to the next band is the least at one k-point, among the states within 0.1 eV of the edge.", "Spin–orbit coupling on its heavy atoms can change the masses markedly.", "Spin–orbit coupling splits a degenerate valence top, and can make the holes' density-of-states mass lighter.", "The remaining notes are on the crystal's structure and ground state.", "The gap of a halide in r²SCAN is typically 25 to 35% too narrow, by our tests."], "structure": {"origin_choice": 2, "cell": {"a": 5.865, "c": 9.553}, "sites": [["Ba", "2a", 0.75, 0.25, 0], ["Sn", "2c", 0.25, 0.25, 0.2747], ["Sn", "2c", 0.25, 0.25, 0.6751], ["Br", "2b", 0.75, 0.25, 0.5], ["F", "2c", 0.25, 0.25, 0.0464], ["F", "8j", 0.0169, 0.0169, 0.8098]], "relaxed_in": "r²SCAN", "starting_structure": "a calculated one from the Open Quantum Materials Database"}, "values": {"electron_mass_mₑ": 0.56, "electron_masses_by_direction_mₑ": {"in the ab plane": 0.65, "along c": 0.43}, "electron_density_of_states_mass_mₑ": 0.57, "effective_density_of_conduction_states_at_300_K_per_cm3": 1.1e+19, "conduction_bottom_at": "Γ", "distance_to_the_next_conduction_band_eV": 0.68, "hole_mass_mₑ": 1.0, "hole_masses_by_direction_mₑ": {"in the ab plane": 0.7, "along c": 32}, "hole_density_of_states_mass_mₑ": 2.5, "effective_density_of_valence_states_at_300_K_per_cm3": 9.9e+19, "valence_top_at": "A", "distance_to_the_next_valence_band_eV": 0.0}, "ground_state": {"method": "r²SCAN", "program": "dft", "energy_above_hull_meV_per_atom": 0, "magnetic_order": "none"}, "notes_on_the_results": {"notes": ["Two bands meet at the valence top, to within 5 meV."]}, "run_times": {"this_property": ["r²SCAN single point with band energies, 2 runs (18 atoms, 36 k-points): 10 s (bands at 20 k-points) and 27 s (bands at 24 k-points) on 4 vCPUs.", "r²SCAN single point with band energies, 4 runs (18 atoms, 36 k-points): from 9 s (bands at 244 k-points) to 24 s (bands at 320 k-points) on 16 vCPUs, summing to 63 s.", "BoltzTraP2, band interpolation and Boltzmann transport (18 atoms, 4 bands, 382 irreducible k-points): 7 s on 4 vCPUs (Intel Xeon).", "Together these used 20 vCPU-minutes."]}}